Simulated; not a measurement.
{"formula": "Co7NiP4", "space_group": "Pm", "property": "relaxed structure and formation energy", "method": {"name": "r²SCAN", "program": "dft", "known_error": "On compounds other than oxides and halides in our tests, it missed measured formation enthalpies by 0.06 eV per atom and volumes by 1.6% on average. Its competing phases and elements may have used any of our builds. Put on one zero, their energies agreed within 0.13 meV per atom in nine of ten, but about one magnetic run in fifty ended in another state."}, "notes": ["A learned potential took the relaxation's first steps, and DFT finished it. No distortion of lower symmetry was looked for, except any that an order of spins or orbitals brings, so the crystal may be unstable against one.", "The hull is built from a list of measured and predicted phases of these elements, in the same method. Most of those were relaxed by a learned potential and then loosely by DFT, which in a few left the potential's cell as it was.", "In our tests the cohesive energies of 22 transition metals missed by 0.4 eV per atom on average, and a compound carries its elements' errors in proportion.", "A label such as Co1 counts that element's sites, in the structure's order.", "Our list of phases has no other structure of this formula, so none was compared.", "The relaxed crystal is itself among the listed phases, one from the Materials Project.", "r²SCAN puts the magnetic metals Cr, Fe and Co too low in energy beside many of their compounds, so one that has been made can seem unstable, most of all where that element is among its competing phases. In our tests, the formation energies of CoSb, Co₂P, Zr₂Co, HfCo₂, FeGe, FeSi and Cr₃Si lay about 0.1 to 0.2 eV per atom above measured ones, but those of Pt's alloys with Cr or Fe (CrPt₃, FePt, FePt₃ and Fe₃Pt) lay about as far below.", "Its gap is called direct or indirect in the zone of the magnetic cell, which is twice as large as the crystal's primitive cell and folds its bands.", "r²SCAN's large moments can open a gap in a chalcogenide or pnictide of Fe, Co or Ni that is really a metal, as FeSe is, though a real gap may also be over twice as wide.", "r²SCAN can choose the wrong magnetic order, or give one to a crystal that really has none."], "structure": {"cell": {"a": 5.741, "b": 3.438, "c": 6.462, "beta": 89.64}, "sites": [["Co", "1a", 0, 0, 0], ["Co", "1a", 0.0895, 0, 0.5974], ["Co", "1a", 0.4726, 0, 0.8326], ["Co", "1a", 0.5927, 0, 0.2294], ["Co", "1b", 0.3165, 0.5, 0.0995], ["Co", "1b", 0.4143, 0.5, 0.4984], ["Co", "1b", 0.8048, 0.5, 0.7304], ["Ni", "1b", 0.92, 0.5, 0.3238], ["P", "1a", 0.2128, 0, 0.2894], ["P", "1a", 0.7093, 0, 0.5417], ["P", "1b", 0.1842, 0.5, 0.7882], ["P", "1b", 0.6957, 0.5, 0.0413]], "relaxed_in": "r²SCAN", "before_relaxation": {"source": "a calculated one from the Materials Project", "space_group": "Pm", "cell": {"a": 5.52, "b": 3.465, "c": 6.521, "beta": 90.23}, "sites": [["Co", "1a", 0, 0, 0], ["Co", "1a", 0.1, 0, 0.5984], ["Co", "1a", 0.4868, 0, 0.8331], ["Co", "1a", 0.6093, 0, 0.232], ["Co", "1b", 0.3203, 0.5, 0.1006], ["Co", "1b", 0.423, 0.5, 0.5011], ["Co", "1b", 0.8147, 0.5, 0.7325], ["Ni", "1b", 0.932, 0.5, 0.3299], ["P", "1a", 0.2212, 0, 0.2883], ["P", "1a", 0.7074, 0, 0.548], ["P", "1b", 0.2049, 0.5, 0.7879], ["P", "1b", 0.708, 0.5, 0.043]]}}, "values": {"formation_energy_eV_per_atom": -0.429, "energy_above_hull_meV_per_atom": 40, "cohesive_energy_eV_per_atom": 4.7, "band_gap_eV": 0.06, "gap_is_direct": false, "least_direct_gap_eV": 0.13, "density_g_per_cm3": 7.75, "volume_Å3_per_atom": 10.63, "magnetic_order": "antiferromagnetic", "kind_of_order_is_decided_in_this_method": true, "net_moment_μB_per_formula_unit": 0.0, "dimensions_of_bonding": 3, "is_polar": true, "nearest_neighbours_Å": {"Co–P": 2.1, "Ni–P": 2.24}, "neighbours": {"Co1": "5 P (1 at 2.24, 2 at 2.43 and 2 at 2.46 Å), 6 Co at 2.59 to 2.76 Å and 2 Ni at 2.74 Å", "Co2 and Co4": "4 P at 2.11 to 2.21 Å, 6 Co at 2.49 to 2.76 Å and 2 Ni at 2.62 to 2.66 Å [CoP₄ tetrahedron, angles 99 to 117°]", "Co3 and Co6": "5 P at 2.28 to 2.54 Å and 8 Co at 2.59 to 2.78 Å", "Co5 and Co7": "4 P at 2.10 to 2.21 Å, 7 Co at 2.49 to 2.70 Å and 1 Ni at 2.69 to 2.71 Å [CoP₄ tetrahedron, angles 97 to 117°]", "Ni": "5 P (1 at 2.24, 2 at 2.41 and 2 at 2.53 Å) and 8 Co at 2.62 to 2.74 Å", "P1 and P2": "7 Co at 2.11 to 2.48 Å and 2 Ni at 2.41 to 2.53 Å", "P3": "9 Co at 2.15 to 2.43 Å", "P4": "8 Co at 2.10 to 2.54 Å and 1 Ni at 2.24 Å"}, "shortest_distances_of_other_pairs_Å": {"Ni–Ni": 3.44}, "lowest_mixture_of_other_formulas": [{"formula": "Co2P", "space_group": "Fm-3m", "share_of_atoms": 0.75, "formation_energy_eV_per_atom": -0.455, "structure_is_by_analogy": true}, {"formula": "CoNiP", "space_group": "P-62m", "share_of_atoms": 0.25, "formation_energy_eV_per_atom": -0.51, "structure_is_from": "the Materials Project"}], "energy_above_that_mixture_meV_per_atom": 40}, "notes_on_the_results": {"notes": ["Through its 4 to 5 P, each Co shares edges with 6 to 12 Co and 0 to 2 Ni, and corners with 12 to 16 Co (Co–P–Co 103 to 143°) and 0 to 4 Ni. Through its 5 P, Ni shares edges with 10 Co and 2 Ni, and corners with 16 Co.", "The formation energy is relative to ferromagnetic fcc Co (lower in r²SCAN than its usual form), ferromagnetic fcc Ni and black P (measured enthalpies usually start from red P or else from white P, which lies higher).", "The Co₂P in the mixture lies 50 meV per atom below a measured form, which is in space group Pnma (COD 9009202).", "Against the structure on which the magnetic orders were first compared, the lowest one's relaxation shifts atoms by up to 0.09 Å."]}, "run_times": {"relaxation_and_ground_state": ["r²SCAN single point, 2 runs (12 atoms): 18 s (72 k-points, spin-polarised) and 25 s (336 k-points, light settings) on 4 vCPUs (AMD EPYC).", "r²SCAN single point, 41 runs (spin-polarised): from 16 s (12 atoms, 360 k-points, light settings) to 2.0 min (24 atoms, 180 k-points, light settings) on 16 vCPUs, summing to 38 min.", "r²SCAN relaxation, 5 runs (spin-polarised): from 23 s (12 atoms, 288 k-points, 2 steps) to 4.3 min (24 atoms, 144 k-points, 13 steps) on 16 vCPUs (AMD EPYC), summing to 9.0 min.", "r²SCAN single point (12 atoms, 336 k-points, spin-polarised, light settings): 33 s on 16 vCPUs (AMD EPYC).", "r²SCAN single point with band energies, 4 runs (24 atoms, 336 k-points, spin-polarised): from 67 s (bands at 15 k-points) to 2.9 min (bands at 242 k-points) on 16 vCPUs (AMD EPYC), summing to 6.7 min.", "Together these used 15 vCPU-hours."]}}